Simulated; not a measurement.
{"formula": "Pd6PtAu", "space_group": "P4/mmm", "property": "relaxed structure and formation energy", "method": {"name": "r²SCAN", "program": "dft", "known_error": "On alloys and other crystals with few anions or none in our tests, it missed measured formation enthalpies by 0.05 eV per atom and volumes by 1.5% on average. Its competing phases and elements may have used any of our builds. Put on one zero, their energies agreed within 0.13 meV per atom in nine of ten, but about one magnetic run in fifty ended in another state."}, "notes": ["A learned potential took the relaxation's first steps, and DFT finished it. No distortion of lower symmetry was looked for, except any that an order of spins or orbitals brings, so the crystal may be unstable against one.", "The values with spin–orbit coupling rest on a further run, with no atom moved and the spins started along c. All the others leave it out.", "The hull is built from a list of measured and predicted phases of these elements, in the same method. Most of those were relaxed by a learned potential and then loosely by DFT, which in a few left the potential's cell as it was.", "In our tests the cohesive energies of 22 transition metals missed by 0.4 eV per atom on average, and a compound carries its elements' errors in proportion.", "The states at the Fermi level are averaged over about 0.1 eV.", "A label such as Pd1 counts that element's sites, in the structure's order.", "The formation energy is relative to fcc Pd (ferromagnetic in r²SCAN, unlike the real metal; the moments lower that metal by about 10 meV per Pd atom), fcc Pt and fcc Au.", "Our list of phases has no other structure of this formula, so none was compared.", "The magnetic orders were compared without spin–orbit coupling, which is strong on Pt, and can change which is lowest."], "caution": "Some of these results are doubtful; see the notes after them.", "values": {"formation_energy_eV_per_atom": -0.035, "energy_above_hull_meV_per_atom": 7, "cohesive_energy_eV_per_atom": 4.25, "band_gap_eV": 0.0, "states_at_fermi_level_per_eV_per_atom": 1.26, "unenhanced_sommerfeld_coefficient_mJ_per_K2_per_mol_of_atoms": 2.96, "density_g_per_cm3": 13.98, "volume_Å3_per_atom": 15.3, "magnetic_order": "ferromagnetic", "kind_of_order_is_decided_in_this_method": true, "net_moment_μB_per_formula_unit": 2.5, "formation_energy_with_spin_orbit_eV_per_atom": -0.043, "band_gap_with_spin_orbit_eV": 0.0, "states_at_fermi_level_with_spin_orbit_per_eV_per_atom": 1.43, "dimensions_of_bonding": 3, "is_polar": false, "nearest_neighbours_Å": {"Pd–Pd": 2.76, "Pd–Pt": 2.76, "Pd–Au": 2.79}, "neighbours": {"Pd1": "8 Pd at 2.76 Å and 4 Pt at 2.79 Å [cuboctahedron]", "Pd2": "4 Au at 2.79 Å and 8 Pd at 2.81 Å [cuboctahedron]", "Pd3": "8 Pd (2 at 2.76, 4 at 2.79 and 2 at 2.81 Å), 2 Pt at 2.76 Å and 2 Au at 2.81 Å [cuboctahedron]", "Pt": "12 Pd (8 at 2.76 and 4 at 2.79 Å) [cuboctahedron]", "Au": "12 Pd (4 at 2.79 and 8 at 2.81 Å) [cuboctahedron]"}, "shortest_distances_of_other_pairs_Å": {"Pt–Pt": 3.94, "Au–Au": 3.94, "Pt–Au": 3.94}, "lowest_mixture_of_other_formulas": [{"formula": "Pd7Pt", "space_group": "Fm-3m", "share_of_atoms": 0.5, "formation_energy_eV_per_atom": -0.015, "structure_is_from": "Alexandria"}, {"formula": "PdAu", "space_group": "I4_1/amd", "share_of_atoms": 0.25, "formation_energy_eV_per_atom": -0.111, "structure_is_from": "our own calculations"}, {"formula": "Pd3Pt", "space_group": "Cmmm", "share_of_atoms": 0.25, "formation_energy_eV_per_atom": -0.026, "structure_is_by_analogy": true}], "energy_above_that_mixture_meV_per_atom": 7}, "structure": {"cell": {"a": 3.94, "c": 7.888}, "sites": [["Pd", "1a", 0, 0, 0], ["Pd", "1b", 0, 0, 0.5], ["Pd", "4i", 0, 0.5, 0.2454], ["Pt", "1c", 0.5, 0.5, 0], ["Au", "1d", 0.5, 0.5, 0.5]], "relaxed_in": "r²SCAN", "before_relaxation": {"source": "a calculated one from the Alexandria database", "space_group": "P4/mmm", "cell": {"a": 3.982, "c": 7.934}, "sites": [["Pd", "1a", 0, 0, 0], ["Pd", "1b", 0, 0, 0.5], ["Pd", "4i", 0, 0.5, 0.2456], ["Pt", "1c", 0.5, 0.5, 0], ["Au", "1d", 0.5, 0.5, 0.5]]}}, "notes_on_the_results": {"notes": ["The relaxed crystal is itself among the listed phases, one from Alexandria.", "DFT often gives a metal weak moments that the real one lacks, so this one's may not be real.", "Spin–orbit coupling's change in the states at the Fermi level is so large that it may come from a sharp peak in the density of states, and is then unreliable."]}, "run_times": {"relaxation_and_ground_state": ["The learned potential PET-MAD, first guess at the structure, which DFT may not use (8 atoms): 11 s on 4 vCPUs (AMD EPYC).", "r²SCAN single point, 13 runs (8 atoms): from 8 s (294 k-points, light settings) to 33 s (810 k-points, spin-polarised) on 4 vCPUs (AMD EPYC), summing to 3.1 min.", "r²SCAN relaxation, 3 runs (8 atoms): from 11 s (810 k-points, 6 steps) to 19 s (810 k-points, spin-polarised, 5 steps) on 16 vCPUs (AMD EPYC), summing to 43 s.", "r²SCAN single point with band energies (8 atoms, 810 k-points, bands at 186 k-points, spin-polarised): 21 s on 16 vCPUs (AMD EPYC).", "r²SCAN single point with density of states (8 atoms, 144 k-points, 1,152-point k-mesh for the density of states, spin-polarised): 13 s on 16 vCPUs (AMD EPYC).", "r²SCAN+SOC single point with density of states (8 atoms, 144 k-points, 1,152-point k-mesh for the density of states): 28 s on 16 vCPUs (AMD EPYC).", "Together these used 41 vCPU-minutes."]}}